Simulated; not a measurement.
{"formula": "La2C2F", "space_group": "C2/c", "property": "plasma frequency and Fermi velocity", "method": {"name": "r²SCAN", "program": "The DFT code and BoltzTraP2 26.3.1", "known_error": "In our tests on 28 metals, its plasma frequencies missed the measured ones by 13% in the median and were mostly too high, most of all in the magnets Fe and FeSn, at 1.7 and 2.6 times the measured."}, "notes": ["BoltzTraP2 interpolated the bands from 896 irreducible k-points. The sums over the Fermi surface are at 300 K, without spin–orbit coupling. The plasma frequency is Drude's, unscreened. All electrons are taken to have one mean free path λ, which isn't calculated. Correlations that make electrons heavier are left out."], "values": {"plasma_frequency_eV": 2.65, "rms_fermi_velocity_1e5_m_per_s": 4.71, "resistivity_times_mean_free_path_1e-16_ohm_m2": 35.4, "lowest_plasma_frequency_eV": 0.68, "highest_plasma_frequency_eV": 3.9, "resistivity_times_mean_free_path_along_best_axis_1e-16_ohm_m2": 18.6, "resistivity_times_mean_free_path_along_worst_axis_1e-16_ohm_m2": 470}, "structure": {"cell": {"a": 13.731, "b": 4.371, "c": 6.727, "beta": 107.55}, "sites": [["La", "8f", 0.1398, 0.1818, 0.1149], ["C", "8f", 0.222, 0.3719, 0.5151], ["F", "4e", 0, 0.909, 0.25]], "relaxed_in": "r²SCAN", "starting_structure": "a calculated one, made by putting other elements into a structure from the Materials Project or the Crystallography Open Database and relaxing it with the learned potential PET-OMat"}, "ground_state": {"method": "r²SCAN", "program": "dft", "energy_above_hull_meV_per_atom": 3, "magnetic_order": "none"}, "notes_on_the_results": {"notes": ["The plasma frequency is 3.90 eV along b, 2.31 along c and 0.68 normal to the bc plane, with a root mean square of 2.65. On their own k-mesh, these sums have 0.23 states per eV and atom at the Fermi level.", "The resistivity times λ is 18.6 × 10⁻¹⁶ Ω m² along b, 34.6 along c and 470 normal to the bc plane, with a harmonic mean of 35.4."]}, "run_times": {"this_property": ["r²SCAN single point with band energies, 5 runs (10 atoms, 225 k-points): from 12 s (bands at 121 k-points) to 25 s (bands at 896 k-points) on 16 vCPUs (AMD EPYC), summing to 87 s.", "BoltzTraP2, band interpolation and Boltzmann transport, 3 runs (10 atoms, 3 bands): from 3 s (121 irreducible k-points) to 6 s (896 irreducible k-points) on 4 vCPUs (AMD EPYC), summing to 12 s.", "Together these used 24 vCPU-minutes."]}}